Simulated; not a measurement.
{"formula": "Sr2HoCu2GaO7", "space_group": "Ima2", "property": "magnetic ordering temperature, exchange couplings and magnons", "method": {"name": "r²SCAN linear response, with a classical Monte Carlo", "program": "Our DFT code and UppASD 6.0.2"}, "notes": ["These values belong to the calculated collinear order, which may well not be the real one, and another order would have others.", "The spins are turned slightly, with all the electrons free to relax, and the energy is mapped on E = −Σ J e·e over pairs of unit vectors, so a positive J favours parallel spins.", "The response leaves out the U with which the crystal was relaxed.", "The Curie–Weiss temperature is much rougher than an ordering temperature, and can have the wrong sign where couplings compete.", "A coupling's neighbours are the number of such pairs that an atom of its first site has, on average.", "With the same couplings, quantum spins S would have mean-field and Curie–Weiss temperatures (S + 1)/S times as large as these classical ones.", "The remaining notes are on the crystal's structure and ground state.", "Ho is calculated as trivalent, with its 4f electrons held in the core, so their moment and levels are left out. Its PAW file is pslibrary's, regenerated with an added f projector that was set by agreement with VASP.", "In our tests on ten oxides and oxychlorides of divalent Cu, the gap in r²SCAN with a U missed measured ones by 0.4 eV on average, and was from 1.0 too narrow to 0.4 too wide.", "r²SCAN+U can choose the wrong magnetic order, or give one to a crystal that really has none."], "caution": "Some of these results are doubtful; see the notes after them.", "structure": {"cell": {"a": 22.831, "b": 5.464, "c": 5.374}, "sites": [["Sr", "8c", 0.1505, 0.0153, 0], ["Ho", "4a", 0, 0, 0.0024], ["Cu", "8c", 0.0718, 0.5007, 0.0035], ["Ga", "4b", 0.25, 0.5702, 0.9602], ["O", "4b", 0.25, 0.6172, 0.6104], ["O", "8c", 0.0613, 0.2408, 0.2446], ["O", "8c", 0.0636, 0.7592, 0.763], ["O", "8c", 0.1759, 0.0419, 0.5247]], "relaxed_in": "r²SCAN+U (U = 3 eV on Cu)", "starting_structure": "a calculated one from the Materials Project"}, "values": {"neel_temperature_without_4f_moments_K": 233, "mean_field_temperature_without_4f_moments_K": 400, "curie_weiss_temperature_without_4f_moments_K": -333, "model_keeps_the_order": true, "magnon_bandwidth_meV": 427, "fastest_magnon_speed_km_per_s": 140, "mean_spins_with_what_they_induce_μB": {"Cu": 0.65}, "chief_couplings": [{"pair": "Cu–Cu", "distance_Å": 3.28, "neighbours": 1, "spins": "opposed", "J_meV": -2.6}, {"pair": "Cu–Cu", "distance_Å": 3.83, "neighbours": 4, "spins": "opposed", "J_meV": -20.5}, {"pair": "Cu–Cu", "distance_Å": 5.04, "neighbours": 4, "spins": "parallel", "J_meV": 0.5}, {"pair": "Cu–Cu", "distance_Å": 5.37, "neighbours": 2, "spins": "parallel", "J_meV": 4.8}, {"pair": "Cu–Cu", "distance_Å": 5.46, "neighbours": 2, "spins": "parallel", "J_meV": 5.8}, {"pair": "Cu–Cu", "distance_Å": 7.66, "neighbours": 4, "spins": "parallel", "J_meV": -4.4}, {"pair": "Cu–Cu", "distance_Å": 10.75, "neighbours": 2, "spins": "parallel", "J_meV": 1.5}, {"pair": "Cu–Cu", "distance_Å": 11.41, "neighbours": 2, "spins": "opposed", "J_meV": -0.12}, {"pair": "Cu–Cu", "distance_Å": 11.41, "neighbours": 2, "spins": "opposed", "J_meV": 0.0}]}, "ground_state": {"method": "r²SCAN+U", "program": "our DFT code", "energy_above_hull_meV_per_atom": 0, "magnetic_order_without_4f_moments": "antiferromagnetic"}, "notes_on_the_results": {"notes": ["In this calculation it is an insulator. The 4f spins of Ho are left out, since those electrons are held in the core. So these results are for the other spins alone. In the real crystal the 4f spins couple to those, which can change the order, its temperature and its magnons, most where the other spins' own couplings are weak.", "All of one atom's couplings add up to: Cu +103 meV. In such a sum each counts as positive where it favours this order. The model fades them out between 7 and 14 Å, and each sum is of the faded ones, though the chief couplings are given whole. In the model, parallel spins lie 95 meV per spin above this order, with the structure held.", "This order isn't quite stable in the model, but cooling it in UppASD finds nothing that is lower by a thousandth of its energy.", "In one direction its order has next to no stiffness, since its layers or chains are hardly coupled or since couplings cancel, and a lone layer or chain of such spins never quite orders. So the Monte Carlo's figure is only an estimate: the temperature at which the order spreads across the finite sample that was simulated, or across one of its layers. Whether and where the real crystal orders would depend on its anisotropy and on quantum fluctuations, which are left out.", "The magnons are from linear spin-wave theory without anisotropy. The long waves' speed in the slowest direction couldn't be settled.", "The response is on a k-mesh of 72 points, with a smearing of 0.05 eV.", "On Cu, r²SCAN's magnons are probably too high, as Sr₂CuO₂Cl₂'s are by nearly half."]}, "run_times": {"this_property": ["Our DFT code, r²SCAN single point (26 atoms, 48 k-points, spin-polarised, light settings): 36 s on 16 vCPUs (AMD EPYC).", "Our DFT code, r²SCAN single point with exchange couplings (26 atoms, 72 k-points, spin-polarised): 6.0 min on 16 vCPUs (Intel Xeon).", "UppASD, classical Heisenberg Monte Carlo temperature scan with the model's ground state and spin waves (4 spins and 264 couplings per cell, supercells of some thousands of spins): 4.8 min on 2 vCPUs (AMD EPYC).", "Together these used 1.9 vCPU-hours."]}}